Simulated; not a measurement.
{"formula": "MgMnSe2", "space_group": "P-4m2", "property": "band gap", "method": {"name": "HSE06, without phonons or spin–orbit coupling", "program": "dft", "known_error": "In our tests on eight chalcogenides of divalent manganese, HSE06 missed the measured gap by 0.3 eV on average, and was about 1 eV too narrow in the one oxide."}, "notes": ["Whether the gap is direct is judged in the zone of the magnetic cell, which is twice as large as the crystal's primitive cell and folds its bands.", "Excitations within a partly filled d shell can absorb light far below this gap.", "The remaining notes are on the crystal's structure and ground state.", "r²SCAN+rVV10 can choose the wrong magnetic order, or give one to a crystal that really has none."], "structure": {"cell": {"a": 4.152, "c": 5.878}, "sites": [["Mg", "1a", 0, 0, 0], ["Mn", "1c", 0.5, 0.5, 0.5], ["Se", "2g", 0, 0.5, 0.255]], "relaxed_in": "r²SCAN+rVV10", "starting_structure": "a calculated one, made by putting other elements into a structure from the Materials Project or the Crystallography Open Database and relaxing it with the learned potential PET-OMat"}, "values": {"band_gap_eV": 3.51, "gap_type": "direct", "least_direct_gap_eV": 3.51}, "ground_state": {"method": "r²SCAN+rVV10", "program": "dft", "energy_above_hull_meV_per_atom": 29, "band_gap_eV": 2.84, "magnetic_order": "antiferromagnetic"}, "run_times": {"this_property": ["HSE06 single point with band energies (8 atoms, 32 k-points, bands at 4 k-points, spin-polarised): 30 s on 16 vCPUs (AMD EPYC)."]}}